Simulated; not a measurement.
{"material": "amorphous Sb₃₀Ge₁₇Te₃₄Se₁₉", "nominal_atomic_percent": {"Ge": 17.0, "Sb": 30.0, "Se": 19.0, "Te": 34.0}, "how_its_cells_were_made": "A learned potential (a NEP) cooled 6 melts of about 100 atoms (starting temperature 1200 K) at 0.7 to 2.1 K/ps, under 0.3 GPa, and another, PET-MAD, annealed them. VASP, in r²SCAN+rVV10 without spin, then relaxed each glass's atoms and volume at 0 K. The melts were cooled under a load, which was chosen to bring six trial glasses near their measured densities. So fast a quench leaves more disorder than a real glass has, and the composition may really crystallise or unmix.", "cell": "Number 1 of 6. One cell's values scatter about the glass's.", "atoms_in_the_cell": {"Ge": 17, "Sb": 30, "Se": 19, "Te": 34}, "structure": {"method": "A learned potential's quench, last relaxed in r²SCAN+rVV10 by our DFT code.", "cubic_cell_side_angstrom": 14.727, "positions_angstrom": {"Ge": [[1.91, 1.47, 6.68], [4.43, 13.49, 12.06], [12.8, 10.35, 12.39], [12.03, 13.82, 12.1], [8.33, 13.44, 11.77], [0.95, 14.24, 12.17], [2.25, 12.67, 8.81], [6.63, 14.29, 0.48], [4.07, 1.3, 8.37], [11.32, 2.95, 11.54], [6.79, 2.3, 12.44], [0.41, 8.25, 5.7], [0.32, 0.1, 3.86], [9.14, 11.26, 3.7], [1.4, 5.14, 8.62], [5.64, 11.13, 5.18], [0.3, 4.37, 1.43]], "Sb": [[8.8, 6.54, 12.9], [14.46, 3.93, 4.32], [2.95, 11.41, 4.63], [1.56, 6.27, 4.34], [0.26, 3.01, 12.78], [11.29, 8.22, 5.21], [7.3, 5.3, 3.19], [0.7, 8.89, 0.1], [5.93, 7.06, 1.32], [4.95, 10.25, 1.57], [6.6, 13.76, 5.07], [13.49, 10.04, 4.69], [13.38, 9.08, 9.26], [4.63, 6.95, 7.19], [11.32, 14.55, 5.16], [1.86, 5.6, 12.8], [6.55, 9.77, 11.98], [9.65, 3.91, 5.09], [11.25, 2.81, 14.27], [4.5, 6.45, 11.61], [2.4, 14.09, 0.97], [12.66, 11.11, 7.29], [11.27, 8.29, 0.82], [6.08, 4.72, 8.52], [8.24, 1.5, 8.28], [10.4, 13.73, 1.42], [4.56, 3.37, 1.26], [10.56, 8.34, 9.84], [10.86, 5.62, 8.77], [6.33, 12.22, 8.73]], "Se": [[11.52, 12.25, 3.29], [11.19, 7.31, 12.18], [6.39, 12.52, 13.39], [9.81, 8.76, 3.04], [6.92, 2.88, 2.33], [4.75, 5.82, 3.41], [6.31, 10.05, 7.2], [1.3, 2.34, 0.56], [0.48, 12.99, 2.34], [13.23, 3.98, 10.7], [13.45, 4.6, 14.22], [2.14, 5.9, 0.61], [2.78, 5.16, 6.45], [8.34, 11.4, 10.22], [2.83, 9.47, 2.77], [6.58, 9.63, 3.54], [8.38, 12.11, 1.42], [2.27, 0.09, 10.07], [13.58, 10.74, 14.66]], "Te": [[4.65, 1.32, 13.91], [2.36, 12.21, 13.58], [13.77, 7.52, 2.01], [7.17, 7.6, 10.26], [8.15, 8.98, 14.29], [4.08, 11.31, 10.4], [14.64, 3.15, 7.28], [10.08, 5.68, 0.67], [4.13, 8.7, 13.27], [13.86, 6.88, 7.54], [6.36, 0.39, 10.38], [0.1, 7.75, 12.28], [12.8, 1.29, 3.22], [11.88, 5.21, 3.84], [4.07, 13.6, 6.71], [8.62, 13.6, 7.08], [10.98, 2.29, 6.95], [10.89, 0.59, 10.32], [5.93, 4.98, 14.08], [10.01, 10.22, 6.84], [9.21, 0.73, 3.48], [6.11, 2.58, 6.54], [13.16, 0.58, 13.92], [0.29, 14.0, 6.34], [9.18, 4.17, 10.59], [2.32, 1.82, 4.0], [3.09, 7.73, 9.42], [2.26, 9.7, 6.84], [10.58, 11.91, 13.12], [8.76, 1.08, 13.86], [3.77, 3.68, 9.87], [8.82, 6.06, 6.84], [4.7, 13.12, 2.39], [13.98, 12.55, 10.85]]}}, "density": {"method": "The volume that VASP's r²SCAN+rVV10 gave after the learned potential's quench.", "known_error": "It was about 4% under the measured density in 32 chalcogenide glasses and films.", "g_per_cm3": 5.58}, "thermal_conductivity": {"method": "Calculated by the harmonic theory of Allen and Feldman, in r²SCAN+rVV10 without spin, by our plane-wave PAW DFT code. That relaxed the cell's atoms again at its volume, to 0.003 eV/Å, and found its force constants by perturbation theory, at 300 eV and Γ. They were interpolated to 4×4×4 wavevectors, with the long-ranged forces of the Born charges. A mode's diffusivity sums its couplings to the others by the heat flux, and we gave that sum's delta function a Gaussian's standard deviation of 0.3 meV, which is four spacings of the lower half of the modes. The modes have Bose–Einstein statistics, and the structure is frozen at every temperature. Anharmonicity, the long free paths of sound waves, any electrons' heat and a film's interfaces are left out.", "known_error": "It usually reads low, and it failed its check on changes. For about 35 chalcogenide glasses and films at room temperature, it gave a median of about 0.75 of the measured value, and 0.6 to 1.15 for eight in ten. Most bulk selenides read about 0.7, as did Ge₂Sb₂Te₅, the best-measured film, while one laboratory's films and two Te-rich glasses mostly read high. It followed the changes among bulk Ge–Ga–Se glasses, but among like tellurides it did worse than assuming none. Other temperatures are unchecked, and many such glasses soften or crystallise below 600 K.", "cautions": ["Some of these results are doubtful; see the notes after them."], "at_300_k_w_per_m_k": 0.17, "along_x_y_and_z_at_300_k_w_per_m_k": [0.172, 0.17, 0.169], "by_temperature_w_per_m_k": {"100 K": 0.157, "150 K": 0.165, "200 K": 0.168, "250 K": 0.169, "300 K": 0.17, "400 K": 0.171, "500 K": 0.171, "600 K": 0.172}, "notes_on_the_results": {"cautions": ["In this cell, some interpolated modes away from Γ are imaginary, and are left out."]}}, "dielectric_response": {"method": "Perturbation theory in r²SCAN+rVV10 by our DFT code, on one shifted k-point, with the ions' part from the harmonic modes at Γ. One soft mode can dominate that part in a cell.", "known_error": "These weren't checked against measurements, and defect levels in a quenched cell's gap can inflate them. In 99 chalcogenide cells the electronic constant was a median 6% above that of a method in VASP, and the static one 9%. In this cell, the program warned that the k-points may be too few for this response.", "electronic_dielectric_constant": 18.7, "static_dielectric_constant": 50.4, "mean_born_charges_e": {"Ge": 2.8, "Sb": 2.93, "Se": -2.59, "Te": -2.54}}, "notes_on_the_results": {"remarks": ["1 of the 6 melts showed Bragg peaks at first, and ended amorphous only when cooled again, faster."]}, "run_times": ["r²SCAN+rVV10 relaxation, perturbation theory with a field and Allen–Feldman sums in our DFT code (100 atoms): 1,233 s on 16 vCPUs (AMD EPYC)."]}